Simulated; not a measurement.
{"formula": "Sc6AgTe2", "space_group": "Pnma", "property": "orbital make-up of the electronic states", "method": {"name": "r²SCAN, with Löwdin's projections of the states", "program": "our DFT code", "known_error": "In our tests on 61 crystals, our DFT code and VASP agreed within 0.05 eV on a centre and 1 point on a share nine times in ten, but another choice of orbitals often changes a share by 10 to 60% of itself, and typically moves a centre by 0.1 eV, or by 0.3 for an early metal's d and 0.7 for a metal's p."}, "notes": ["Our DFT code projects the states on free atoms' orbitals, made orthogonal by Löwdin's method, and our own script averages over energy, so counts and shares are approximate.", "A shell's centre is the mean energy of the middle 80% of its filled states, over all its element's atoms, and its marks are the means around their 10% and 90% points. Its count includes its share of the bonds, so a formally empty shell has one too.", "Energies are from the Fermi level, and states are counted down to −12 eV, or −17 for Sc 3d, Te 5s and Te 5p. A shell may have gaps between its marks, so its centre is a mean and needn't be a level. Weight in a distant band can pull a mark far out, and the centre too.", "Densities of states are of both spins, and are converged to about 5%, except beside narrow peaks and in dips. Those at the Fermi level are averaged over about 0.1 eV, so beside a steep edge they take in its tail.", "The rest of the states lies in shells that aren't named, such as most elements' outer s, or in no orbital, as between the atoms. Most metals' empty p shells aren't projected on, so their neighbours' counts and shares take in part of that weight.", "The d shell of Sc is wide enough to take in part of the neighbours' states, so its weight in the filled states and at the Fermi level can be too high.", "These states are calculated without spin–orbit coupling, which would split Te 5p."], "caution": "The crystal's structure or ground state is in some doubt; see the notes after the results.", "values": {"filled_shells": {"Sc 3d": {"electrons_per_atom": 1.9, "centre_eV": -1.36, "lower_mark_eV": -4.8, "upper_mark_eV": -0.2}, "Ag 4d": {"electrons_per_atom": 9.7, "centre_eV": -5.47, "lower_mark_eV": -5.7, "upper_mark_eV": -5.2}, "Te 5s": {"electrons_per_atom": 1.7, "centre_eV": -12.62, "lower_mark_eV": -13.1, "upper_mark_eV": -11.0}, "Te 5p": {"electrons_per_atom": 4.6, "centre_eV": -4.35, "lower_mark_eV": -5.7, "upper_mark_eV": -2.6}}, "states_at_the_fermi_level_per_eV_per_atom": 0.83, "mean_states_per_eV_per_atom_in_ranges_from_the_fermi_level": {"−1.5 to 0 eV": 0.8, "−0.3 to 0 eV": 0.85, "0 to 0.3 eV": 0.94, "0 to 1.5 eV": 1.04}, "shares_at_the_fermi_level_percent": {"Sc 3d": 85, "Te 5p": 1, "Ag 4d": 1, "the rest": 13}, "states_at_the_fermi_level_per_eV_per_atom_of_its_element": {"Sc 3d": 1.06, "Ag 4d": 0.07, "Te 5s": 0.008, "Te 5p": 0.043}}, "structure": {"cell": {"a": 20.354, "b": 3.868, "c": 10.778}, "sites": [["Sc", "4c", 0.0073, 0.25, 0.109], ["Sc", "4c", 0.1073, 0.25, 0.8196], ["Sc", "4c", 0.1625, 0.25, 0.5313], ["Sc", "4c", 0.2688, 0.25, 0.2433], ["Sc", "4c", 0.3628, 0.25, 0.5633], ["Sc", "4c", 0.4723, 0.25, 0.875], ["Ag", "4c", 0.4227, 0.25, 0.1367], ["Te", "4c", 0.1255, 0.25, 0.2695], ["Te", "4c", 0.234, 0.25, 0.9595]], "relaxed_in": "r²SCAN", "starting_structure": "a measured one from the Crystallography Open Database"}, "ground_state": {"method": "r²SCAN", "program": "our DFT code", "energy_above_hull_meV_per_atom": 6, "magnetic_order": "ferromagnetic", "kind_of_order_is_decided_in_this_method": false}, "notes_on_the_results": {"notes": ["Within 1.5 eV of the Fermi level the density of states, per eV and atom and averaged over about 0.1 eV, is highest (1.20) at +0.55 eV. Within 1.5 eV of the Fermi level it is lowest (0.42) at the lower end of that range.", "The remaining notes are on the crystal's structure and ground state.", "The magnetic order is undecided, since the lowest states are too close to rank with confidence. DFT often gives a metal weak moments that the real one lacks, so this one's may not be real."]}, "run_times": {"this_property": ["Our DFT code, r²SCAN single point with density of states (36 atoms, 108 k-points, 408-point k-mesh for the density of states, spin-polarised): 13 min on 16 vCPUs (AMD EPYC)."]}}